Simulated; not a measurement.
{"formula": "ZnAl2SeS3", "space_group": "P1", "property": "elastic stiffness", "method": {"name": "r²SCAN, from the stresses under strains of about 1% with the atoms relaxed, at 0 K", "program": "dft", "known_error": "In our tests of r²SCAN on semiconductors and insulators without moments, the bulk modulus was typically 6% from the measured one (167 crystals), and the shear modulus 4%, mostly too high (57)."}, "notes": ["The constants are the independent ones, in Voigt's notation, with x along a and y in the plane of a and b.", "The first three moduli are a polycrystal's, as Hill's means of Reuss's and Voigt's bounds, and they give the sound speeds and the Debye temperature. The hydrostatic bulk modulus is a single crystal's, in the limit of zero pressure. The minimum conductivity is Cahill's estimate of what vibrations alone would carry in the same solid fully disordered, at high temperature, and isn't the crystal's.", "An elastically stable crystal can still have unstable vibrations.", "The remaining notes are on the crystal's structure and ground state.", "The gap in r²SCAN is typically 20 to 30% too narrow, by our tests."], "structure": {"cell": {"a": 5.372, "b": 5.39, "c": 6.426, "alpha": 113.88, "beta": 114.01, "gamma": 90.69}, "sites": [["Zn", "1a", 0, 0, 0], ["Al", "1a", 0.5086, 0.491, 0.0001], ["Al", "1a", 0.7641, 0.2562, 0.5094], ["Se", "1a", 0.3849, 0.8654, 0.2738], ["S", "1a", 0.1333, 0.1308, 0.7469], ["S", "1a", 0.6261, 0.6108, 0.747], ["S", "1a", 0.875, 0.3784, 0.2555]], "relaxed_in": "r²SCAN", "starting_structure": "a calculated one from the Open Quantum Materials Database"}, "values": {"bulk_modulus_GPa": 50.0, "shear_modulus_GPa": 30.4, "young_modulus_GPa": 75.8, "poisson_ratio": 0.25, "elastically_stable": true, "elastic_constants_GPa": {"C11": 73.2, "C12": 35.1, "C13": 39.9, "C22": 71.8, "C23": 39.5, "C33": 78.5, "C44": 43.6, "C55": 43.5, "C66": 42.2, "C14": 0.3, "C15": -2.9, "C16": 2.5, "C24": -3.6, "C25": -0.4, "C26": 1.1, "C34": -3.4, "C35": -2.9, "C36": 0.2, "C45": -0.4, "C46": 0.0, "C56": 0.5}, "density_g_per_cm3": 3.22, "hydrostatic_bulk_modulus_GPa": 49.8, "bulk_modulus_bounds_GPa": [49.8, 50.3], "shear_modulus_bounds_GPa": [27.6, 33.1], "universal_anisotropy_index": 1.0, "bulk_over_shear_modulus": 1.65, "young_moduli_along_x_y_z_GPa": [48.2, 47.5, 49.0], "linear_compressibilities_along_x_y_z_per_TPa": [7.17, 7.52, 5.39], "longitudinal_sound_speed_km_per_s": 5.3, "transverse_sound_speed_km_per_s": 3.07, "mean_sound_speed_km_per_s": 3.41, "debye_temperature_K": 364, "minimum_lattice_thermal_conductivity_W_per_m_K": 0.82}, "ground_state": {"method": "r²SCAN", "program": "dft", "energy_above_hull_meV_per_atom": 8, "magnetic_order": "none"}, "run_times": {"this_property": ["r²SCAN relaxation in a fixed cell for the elastic constants, 12 runs (7 atoms, 150 k-points): from 9 s (4 steps) to 25 s (5 steps) on 16 vCPUs (AMD EPYC), summing to 3.3 min."]}}